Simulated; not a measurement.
{"formula": "Li8Sb2S", "space_group": "Immm", "property": "band gap", "method": {"name": "HSE06, without phonons or spin–orbit coupling, but for the values that name the coupling", "program": "dft", "known_error": "In our tests on 150 semiconductors to which it gave 1 to 4 eV, HSE06 missed the measured gap by 0.3 eV on average, and was up to about 1 eV too narrow in ionic ones."}, "notes": ["The change that spin–orbit coupling makes to the gap is from HSE06 made self-consistent with it.", "In our tests on 16 gaps under 4 eV, HSE06 with the coupling was 0.2 eV narrower than measured on average, and it can be 1 eV narrower in an ionic crystal.", "Coordinates of k are in the reciprocal axes of the conventional cell."], "caution": "The crystal's structure or ground state is in some doubt; see the notes after the results.", "values": {"band_gap_eV": 1.19, "gap_type": "direct", "valence_top_at": "zone-boundary point k = (0, 0, 1)", "conduction_bottom_at": "zone-boundary point k = (0, 0, 1)", "least_direct_gap_eV": 1.19, "band_gap_with_spin_orbit_eV": 1.1, "gap_type_with_spin_orbit": "indirect", "least_direct_gap_with_spin_orbit_eV": 1.15}, "structure": {"cell": {"a": 4.619, "b": 5.983, "c": 14.077}, "sites": [["Li", "4g", 0, 0.2463, 0], ["Li", "4i", 0, 0, 0.2082], ["Li", "8l", 0, 0.2527, 0.3651], ["Sb", "4j", 0.5, 0, 0.3285], ["S", "2b", 0, 0.5, 0.5]], "relaxed_in": "r²SCAN", "starting_structure": "a calculated one from the Alexandria database"}, "ground_state": {"method": "r²SCAN", "program": "dft", "energy_above_hull_meV_per_atom": 51, "band_gap_eV": 1.04, "band_gap_with_spin_orbit_eV": 0.97, "magnetic_order": "none"}, "notes_on_the_results": {"notes": ["The remaining notes are on the crystal's structure and ground state.", "Learned potentials relaxed some other structures of this formula and put them higher, and DFT didn't calculate them, so one may still be lower."]}, "run_times": {"this_property": ["HSE06 single point, 2 runs (11 atoms): 10 s (32 k-points) and 20 s (72 k-points) on 16 vCPUs (Intel Xeon).", "HSE06+SOC single point (11 atoms, 32 k-points): 18 s on 16 vCPUs (AMD EPYC).", "Together these used 13 vCPU-minutes."]}}